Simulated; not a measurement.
{"formula": "CoAl2Cr3S8", "space_group": "R3m", "property": "lattice thermal conductivity", "of": {"temperature_K": 600}, "method": {"name": "the phonons' Boltzmann equation with three-phonon, four-phonon and isotope scattering but none by spins, and wave-like tunnelling between branches, on forces from r²SCAN", "program": "The DFT code, phono3py 4.13 and FourPhonon 1.3, with our own scripts for the force constants", "known_error": "In our test of r²SCAN near 300 K on 44 crystals that are bonded in three dimensions, it lay typically 13% above single crystals' measured values and 50% above polycrystals', and one in ten was off by a factor of 2. None of those was a metal or a magnet, or held hydrogen."}, "notes": ["The crystal is taken as perfectly ordered, and any mixing of its elements on one kind of site, as in a solid solution, would usually lower the conductivity, and greatly if their masses differ widely.", "The conductivity is a mean over directions, for the perfect lattice as it is at 0 K, whether or not that survives to this temperature.", "The force constants were fitted to the forces in 50 randomly displaced supercells, with Born charges found by perturbation theory with PBEsol+U, on the crystal as relaxed in that, with a U of 3.32 eV on Co and 2.8 eV on Cr.", "The forces are those of the antiferromagnetic state that was calculated, at 0 K. Heat that the spins carry is left out, and so is their scattering of phonons. That scattering would lower the lattice's part, above all where the spins are disordered. In our test at 300 K, MnF₂, MnO and MnTe, and NiO and Fe₂O₃ with a U, came out at 0.7 to 1.4 times their measured conductivities, but Cr₂O₃ at 3.4 times.", "The strongest bonds set the cubic forces' share, which says little of a loosely held atom.", "The carriers' medians are weighted by the heat that each mode carries, and that of the free path needn't be the product of the other two. These medians follow whichever modes still carry the heat, so more scattering can raise them.", "Branches are counted from the lowest at each wavevector.", "The phonons' mesh has 729 wavevectors, and a listed mode's share of the heat is that of all its equivalent wavevectors together. The modes nearest Γ also stand for the longer waves that the mesh misses, so their shares, and those of the lowest frequencies, depend on the mesh.", "Tunnelling between branches is in the conductivity, and is left out of the shares of the heat and of the medians.", "An element's sites are numbered in the order in which the structure lists them.", "The heat capacity and the diffusivity too are the vibrations' alone.", "Wavevectors q are in the reciprocal axes of the conventional cell.", "The remaining notes are on the crystal's structure and ground state.", "r²SCAN's large moments can open a gap in a chalcogenide or pnictide of Fe, Co or Ni that is really a metal, as FeSe is, though a real gap may also be over twice as wide.", "r²SCAN can choose the wrong magnetic order, or give one to a crystal that really has none."], "values": {"conductivity_W_per_m_K": 5.9, "conductivity_by_axis_W_per_m_K": {"a": 6.3, "b": 6.3, "c": 5.2}, "isotopically_pure_conductivity_W_per_m_K": 5.9, "conductivity_in_100_nm_grains_W_per_m_K": 3.6, "conductivity_by_axis_within_one_100_nm_grain_W_per_m_K": {"a": 3.8, "b": 3.8, "c": 3.2}, "frequency_below_which_heat_is_carried_in_100_nm_grains_cm-1": {"50%": 79, "90%": 188}, "percent_of_heat_by_the_lowest_three_branches_in_100_nm_grains": 79, "lattice_thermal_diffusivity_mm2_per_s": 2.6, "isochoric_heat_capacity_MJ_per_m3_K": 2.27, "heat_carriers": {"median_free_path_nm": 57, "median_speed_km_per_s": 3.6, "median_lifetime_ps": 13, "percent_of_heat_capacity_that_carries_half_the_heat": 0.55}, "frequency_below_which_heat_is_carried_cm-1": {"50%": 61, "90%": 143}, "percent_of_heat_by_frequency_cm-1": {"0 to 20": 3, "20 to 40": 18, "40 to 60": 29, "60 to 80": 18, "80 to 100": 14, "100 to 120": 6, "120 to 140": 2, "140 to 160": 2, "160 to 180": 2, "180 to 200": 2, "over 200": 5}, "percent_of_heat_by_branch": {"1": 22, "2": 40, "3": 26, "4": 1, "5": 1, "6": 1, "7 to 42": 10}, "modes_that_carry_the_most_heat": [{"branch": 3, "at": "q = (1/9, 0, 0)", "equivalent_wavevectors": 6, "frequency_cm-1": 42, "speed_km_per_s": 6.7, "lifetime_ps": 38, "percent_of_heat": 7.3}, {"branch": 2, "at": "q = (1/9, 0, 0)", "equivalent_wavevectors": 6, "frequency_cm-1": 24, "speed_km_per_s": 3.9, "lifetime_ps": 97, "percent_of_heat": 6.1}, {"branch": 2, "at": "q = (0, 1/9, 1/3)", "equivalent_wavevectors": 6, "frequency_cm-1": 35, "speed_km_per_s": 4.0, "lifetime_ps": 49, "percent_of_heat": 3.1}, {"branch": 2, "at": "q = (1/9, 0, 1/3)", "equivalent_wavevectors": 6, "frequency_cm-1": 36, "speed_km_per_s": 4.0, "lifetime_ps": 48, "percent_of_heat": 3.0}, {"branch": 1, "at": "q = (1/9, 0, 0)", "equivalent_wavevectors": 6, "frequency_cm-1": 20, "speed_km_per_s": 3.3, "lifetime_ps": 57, "percent_of_heat": 2.7}, {"branch": 2, "at": "q = (1/9, 1/9, 1/3)", "equivalent_wavevectors": 12, "frequency_cm-1": 47, "speed_km_per_s": 3.7, "lifetime_ps": 31, "percent_of_heat": 2.6}, {"branch": 3, "at": "q = (0, 0, 1/3)", "equivalent_wavevectors": 2, "frequency_cm-1": 45, "speed_km_per_s": 7.0, "lifetime_ps": 30, "percent_of_heat": 2.5}, {"branch": 3, "at": "q = (1/9, 0, 1/3)", "equivalent_wavevectors": 6, "frequency_cm-1": 58, "speed_km_per_s": 6.2, "lifetime_ps": 13, "percent_of_heat": 2.0}], "heat_capacity_weighted_anharmonic_linewidth_percent_of_frequency": 1.7, "cubic_forces_at_classical_thermal_displacements_percent_of_harmonic": 23, "four_phonon_percent_of_heat_carrying_phonons_scattering": 7, "tunnelling_percent_of_conductivity": 5}, "structure": {"cell": {"a": 7.009, "c": 17.327}, "sites": [["Co", "3a", 0, 0, 0], ["Al", "3a", 0, 0, 0.2532], ["Al", "3a", 0, 0, 0.6356], ["Cr", "9b", 0.1706, 0.8294, 0.4605], ["S", "3a", 0, 0, 0.3851], ["S", "3a", 0, 0, 0.8689], ["S", "9b", 0.1586, 0.8414, 0.7156], ["S", "9b", 0.1777, 0.8223, 0.2107]], "relaxed_in": "r²SCAN", "starting_structure": "a calculated one, made by putting other elements into a structure from the Materials Project or the Crystallography Open Database and relaxing it with the learned potential PET-OMat"}, "ground_state": {"method": "r²SCAN", "program": "dft", "energy_above_hull_meV_per_atom": 0, "magnetic_order": "antiferromagnetic"}, "notes_on_the_results": {"notes": ["The conductivity would be 8% higher without four-phonon scattering, and 1% lower in the relaxation-time approximation.", "Our own correction for the longest sound waves, which phono3py's mesh samples poorly, gives 14% of the conductivity.", "The grains' walls are taken to scatter every phonon. The conductivity in grains includes 0.29 W/(m K) of tunnelling, which was calculated again with the walls' scattering added to the modes' widths. The values by axis within one grain include tunnelling.", "Tunnelling isn't calculated again for the mean values without four-phonon scattering and with one isotope of each element, but is held at 0.29 W/(m K).", "By the fitted force constants, the lowest optical mode at Γ is 133 cm⁻¹, moving the atoms mostly perpendicular to c, with 59% of its kinetic energy on Co, 23% on S (11% on S3) and 17% on Cr; and the lowest mode of the waves that double the cell, at q = (0, 0, 3/2), is 69 cm⁻¹, moving the atoms mostly perpendicular to c, with 42% of its kinetic energy on S (17% on S3 and 10% on S4), 38% on Cr and 18% on Co. A mode can be low because its atoms are heavy, so these shares needn't show which atom is held most loosely.", "A separate calculation of its harmonic spectrum, by frozen waves, found no imaginary mode at its own wavevectors."]}, "run_times": {"this_property": ["Drawing of randomly displaced supercells: 2 s on 4 vCPUs (AMD EPYC).", "r²SCAN single point, 54 runs (spin-polarised): from 51 s (84 atoms, 6 k-points) to 5.4 min (140 atoms, 2×2×2 k-mesh) on 16 vCPUs (AMD EPYC), summing to 1.9 h.", "PBEsol+U single point, 2 runs (28 atoms, 25 k-points, spin-polarised): 15 to 21 s each on 4 vCPUs (AMD EPYC).", "PBEsol+U single point, 2 runs (28 atoms, spin-polarised): 24 s (128 k-points) and 27 s (108 k-points) on 16 vCPUs (AMD EPYC).", "PBEsol+U search for the lowest filling of the orbitals (28 atoms, 4 k-points, spin-polarised, light settings): 40 s on 4 vCPUs (AMD EPYC).", "PBEsol+U relaxation (28 atoms, 32 k-points, spin-polarised, 5 steps): 27 s on 16 vCPUs (AMD EPYC).", "PBEsol+U single point with band energies, 2 runs (28 atoms, 108 k-points, spin-polarised): 35 s (bands at 29 k-points) and 36 s (bands at 37 k-points) on 16 vCPUs (AMD EPYC).", "PBEsol+U DFPT permittivity and Born charges with their ground state (28 atoms, 49 k-points, 128-point k-mesh for the field's response in a reduced basis, spin-polarised): 6.5 min on 32 vCPUs (AMD EPYC).", "phono3py and FourPhonon, phonon Boltzmann transport with three-phonon scattering and randomly sampled four-phonon processes, after a fit of force constants to given forces (14 atoms, 729 three-phonon q-points): 5.1 min on 16 vCPUs (AMD EPYC).", "Together these used 35 vCPU-hours."]}}